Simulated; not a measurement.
{"formula": "Ta", "space_group": "P-42_1m", "property": "optical response and colour of a metal", "method": {"name": "r²SCAN", "program": "dft", "known_error": "In our tests on 21 metals, its reflectance near 633 nm missed the measured one by 4 percentage points in the median, but by 19 to 28 in copper, TiN and AuAl₂, and in an earlier test by 38 in VN."}, "notes": ["The spectrum is that of independent particles, without local fields or spin–orbit coupling. The free electrons' damping isn't calculated, but taken as 0.1 eV. The transitions between bands are smeared by 0.1 eV, and their lifetimes, which would smooth peaks and dips, are left out.", "A reflectance is a flat surface's at normal incidence, and the colour is that of its mirror reflection in daylight. They and ε are means over polarisations. The film is free-standing and has that mean ε, and the sunlight is AM1.5G. The sphere is far smaller than the wavelength, and a value for a range is a mean over photon energy.", "The lowest plasmon is taken as the first energy at which ε₁ rises through zero with an ε₂ under 2, or under 5 if that zero is sharp. The strongest peak of energy loss can lie far higher. Over 8 eV ε₁ often grazes zero, so the plasmon can be many eV wide, and another zero could have counted. Its energy hasn't been tested against measurement."], "structure": {"cell": {"a": 10.212, "c": 5.303}, "sites": [["Ta", "2c", 0, 0.5, 0.2526], ["Ta", "4e", 0.1051, 0.6051, 0.7532], ["Ta", "4e", 0.3187, 0.8187, 0.0003], ["Ta", "4e", 0.3188, 0.8188, 0.4987], ["Ta", "8f", 0.0345, 0.8717, 0.7524], ["Ta", "8f", 0.0674, 0.7607, 0.2523]], "relaxed_in": "r²SCAN", "starting_structure": "a measured one from the Crystallography Open Database"}, "values": {"unscreened_plasma_energy_of_free_electrons_eV": 1.75, "least_unscreened_plasma_energy_over_polarisations_eV": 1.66, "polarisation_of_plasmon_and_onset": "along c", "lowest_plasmon_eV": 21.83, "interband_onset_eV": null, "reflectance_percent": {"450 nm": 56, "550 nm": 60, "633 nm": 61, "650 nm": 61}, "permittivity_at_633_nm": {"ε1": -1.5, "ε2": 30}, "interband_ε2": {"0.5 eV": 110, "0.75 eV": 95, "1 eV": 59, "1.25 eV": 44, "1.5 eV": 35, "2 eV": 29, "3 eV": 17, "5 eV": 11}, "plasmonic_quality_−ε1/ε2_at_633_nm": 0.05, "colour_CIELAB": {"L*": 82, "a*": -1, "b*": 3, "C*": 3}, "sunlight_absorbed_by_an_opaque_piece_percent": 36, "daylight_through_a_10_nm_film_percent": 16, "width_of_hyperbolic_range_eV": 0.0, "absorption_of_a_small_sphere_in_water_um2_per_um3": {"400 to 700 nm": 12, "700 to 1350 nm": 3.6}, "mean_interband_ε2_from_800_to_2500_nm": 66}, "measured": ["Measured on Ta (Im-3m): plasma energy 6.2 eV.", "Measured on Ta (Im-3m): plasma energy 7.2 eV (295 K, Drude fit)."], "ground_state": {"method": "r²SCAN", "program": "dft", "energy_above_hull_meV_per_atom": 0, "magnetic_order": "none"}, "notes_on_the_results": {"notes": ["The free electrons' plasma energy is 1.75 eV (1.7 across c and 1.9 along c). The plasmon is given for light polarised along c, where the crystal conducts best. With the transitions between bands, the lowest plasmon lies at 21.83 eV, where that polarisation's ε₁ rises through zero and ε₂, with the free electrons' part, is 0.24.", "For light polarised along c, the ε₂ of the transitions between bands is already over 1 at 0.3 eV, the lowest energy that is looked at, so no onset is given. A clear window, in which it stays under 1 just above the plasmon, is looked for only where the plasmon lies under 5 eV.", "The absorption of a small sphere of it in water has no strong, clear peak between 0.5 and 5 eV, but rises to 44 μm² per μm³ by 5 eV. The sphere's plasmon needs ε₁ near −3.5 and a small ε₂.", "From 4.39 eV to 5.58 eV, ε₁ is negative for one polarisation and positive for another, and that is the widest of several such stretches. But to count as hyperbolic it has to be larger in size than ε₂ in both, and no such range is 0.05 eV wide. Within that stretch it comes nearest at 4.73 eV, where ε is 0.89 + 11i across c and −0.99 + 12i along c.", "The remaining notes are on the crystal's structure and ground state.", "The crystal's structure is within 0.1 Å of space group P4_2/mnm."]}, "run_times": {"this_property": ["r²SCAN single point with independent-particle optics (30 atoms, 108 k-points, 310 empty bands): 70 min on 16 vCPUs (AMD EPYC)."]}}